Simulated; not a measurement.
{"formula": "Ca2SiSe4", "space_group": "Pnma", "property": "point defect", "of": {"defect": "Li on Ca's site", "site": ["Ca", "4c", 0.2275, 0.25, 0.4767]}, "method": {"name": "DD-RSH-CAM supercell at one k-point, with the atoms held where r²SCAN+rVV10 left them after a search in PBEsol, and corrected for its size", "program": "VASP 6.6.1, with our DFT code for the band gap and the permittivities, and pydefect 0.10.1 for the correction", "known_error": "Four deep acceptors' levels were 0.4 to 1.2 eV deeper than measured."}, "notes": ["Charges from +3 to −1 were calculated, in a supercell of 56 atoms whose images lie 10.7 Å apart. There, at one mean-value k-point, away from Γ, VASP relaxed 17 defect structures with PBEsol, and then, with r²SCAN+rVV10, the best at each charge that the defect held. A relaxation stops, often at its first step in the second functional, once it is predicted to gain under 4 meV more in the first or 8 meV in the second, and that gain is counted. One that runs out of steps may have up to 50 meV left. The size correction (after Kumagai and Oba) uses a static permittivity of 7.8 to 8.6 by axis. Of two sites it is on the one that is lowest at a charge of −1, by 0.05 eV in PBEsol. Its other charges were started only there, and on another site its levels may differ.", "VASP then ran DD-RSH-CAM on four of the defect's structures and on the perfect cell, with the atoms held. Those are the states that were stable in r²SCAN or might become so, and the hybrid hasn't tested any other charge. The valence-band top is the perfect cell's highest level, moved by r²SCAN's step from its k-point to the true top, and the gap of 4.2 eV is DD-RSH-CAM's by our DFT code. DD-RSH-CAM's share of exact exchange falls from 100% at short range to 21% at long range, which is the inverse of the crystal's electronic permittivity, and is half way between at 0.4 Å.", "This Li has no valence electron left to give once the defect's charge is −1, so at +1 the further holes are on the host's atoms. Only the nearest neighbours are listed, so longer bonds may be left out.", "The remaining notes are on the crystal's structure and ground state.", "The gap in r²SCAN+rVV10 is typically 20 to 30% too narrow, by our tests."], "caution": "Some of these results are doubtful; see the notes after them.", "values": {"host_band_gap_eV": 4.21, "stable_charges": [1, 0, -1], "further_charges_may_be_stable": true, "transition_levels": [{"charges": "+1/0", "above_valence_band_eV": 0.38, "below_conduction_band_eV": 3.83}, {"charges": "0/-1", "above_valence_band_eV": 0.92, "below_conduction_band_eV": 3.29}]}, "structure": {"cell": {"a": 14.038, "b": 8.527, "c": 6.521}, "sites": [["Ca", "4a", 0, 0, 0], ["Ca", "4c", 0.2275, 0.25, 0.4767], ["Si", "4c", 0.4074, 0.25, 0.9005], ["Se", "4c", 0.0586, 0.25, 0.7297], ["Se", "4c", 0.4085, 0.25, 0.2464], ["Se", "8d", 0.1702, 0.5399, 0.2606]], "relaxed_in": "r²SCAN+rVV10", "starting_structure": "a calculated one from the Materials Project"}, "ground_state": {"method": "r²SCAN+rVV10", "program": "our DFT code", "energy_above_hull_meV_per_atom": 8, "magnetic_order": "none"}, "notes_on_the_results": {"notes": ["As the Fermi level rises through the gap, the defect's charge goes from +1 to 0, then −1. (+1/0) lies 0.38 eV above the valence-band top and 3.83 eV below the conduction-band bottom. (0/−1) lies 0.92 eV above the valence-band top and 3.29 eV below the conduction-band bottom.", "Counting from the valence-band top, the study from r²SCAN+rVV10's energies, in HSE06's gap of 3.5 eV, has (0/−1) at 0.82 eV. That puts (0/−1) 2.64 eV below HSE06's conduction-band bottom. That study's energy at a charge of 0 isn't plain r²SCAN's, whose self-interaction tends to spread a carrier. The trapped hole's energy is taken from its orbital, as calculated in the same structure without that carrier.", "At a charge of −1, it has 6 Se at 2.75 to 3.06 Å, where Ca had 6 Se at 2.89 to 2.96 Å. At a charge of 0, with one unpaired electron and 88% of the atoms' spin on two Se, it has 6 Se at 2.69 to 3.05 Å, where Ca had 6 Se at 2.89 to 2.96 Å, and lies 0.3 Å off the site. At a charge of +1, it has 6 Se at 2.61 to 3.14 Å, where Ca had 6 Se at 2.89 to 2.96 Å, and lies 0.5 Å off the site, and one Se atom has moved 0.9 Å towards the defect's site, and two Se have formed a bond of 2.45 Å.", "With self-interaction taken out, the study in r²SCAN traps a hole 0.82 eV from the valence-band top, at a charge of 0. Methods can differ by half an eV or more on such a carrier, even on one structure.", "No starting structure put a second hole into the first one's distortion, so a state with two may lie lower than any here, which would deepen its level or add one.", "The remaining notes are on the crystal's structure and ground state.", "Learned potentials relaxed some other structures of this formula and put them higher, and DFT didn't calculate them, so one may still be lower."]}, "run_times": {"this_property": ["Our DFT code, r²SCAN DFPT permittivity and Born charges with their ground state (28 atoms, 24 k-points, further k-points of its own for the field's response): 1.9 min on 16 vCPUs (AMD EPYC).", "Our DFT code, RPA@r²SCAN dielectric matrix at one q-point with its ground state (28 atoms, 2 k-points, 3,257 empty bands, 100 eV screening cutoff): 8.8 min on 16 vCPUs (Intel Xeon).", "Our DFT code, DD-RSH-CAM single point (28 atoms, 18 k-points): 3.8 min on 32 vCPUs (Intel Xeon).", "Our DFT code, DD-RSH-CAM's screened stand-in single point with band energies (28 atoms, 18 k-points, bands at 3 k-points): 12 min on 32 vCPUs (Intel Xeon).", "Our DFT code, r²SCAN single point (28 atoms, 12 k-points): 21 s on 4 vCPUs (AMD EPYC).", "Our DFT code, r²SCAN single point (28 atoms, 48 k-points): 18 s on 16 vCPUs (AMD EPYC).", "Our DFT code, r²SCAN single point with band energies, 3 runs (28 atoms, 12 k-points): from 12 s (bands at 12 k-points) to 42 s (bands at 80 k-points) on 16 vCPUs (AMD EPYC), summing to 78 s.", "Our DFT code, HSE06 single point with band energies (28 atoms, 18 k-points, bands at 3 k-points): 4.7 min on 32 vCPUs (AMD EPYC).", "Our DFT code, r²SCAN single point with band energies (28 atoms, 30 k-points, bands at 4 k-points): 15 s on 16 vCPUs (AMD EPYC).", "Our DFT code, r²SCAN DFPT Γ-point phonons, permittivity and Born charges with their ground state (28 atoms, 24 k-points, further k-points of its own for the field's response): 3.1 min on 16 vCPUs (AMD EPYC).", "pydefect, finite-size charge corrections, 28 runs: 2 to 5 s each on 4 vCPUs (AMD EPYC), summing to 86 s.", "Its runs, timed or not, include those on the perfect crystal, and the semilocal search for the defect's structures."]}}